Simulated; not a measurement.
{"fragment": "Al(CH3)2", "formula": "AlC2H6", "covered_by": "CH3*, 7 in the cell, or 6.5 a nm²", "face": "RuAl(100)", "about": "Part of a network of reactions for the thermal atomic layer deposition of RuAl on itself. The slab was cut from the crystal at rev-vdW-DF2's lattice (a = 2.993 Å), and is 8.8 Å thick, with its lowest 57% of atoms held and Al outermost. In rev-vdW-DF2 it had the lowest surface energy of 8 endings of 5 low-index faces that aren't polar, each in its smallest cell, at chemical potentials midway between those of the film's equilibria with its two neighbouring solids. In rev-vdW-DF2's tests of this slab with Cl, CO and an adatom, a finer k-mesh than the energies' moved an energy of adsorption by up to 0.02 eV (0.9%), a wider cell (where the site was the same) by 0.02 eV (0.9%), and more held layers by 0.02 eV (1.2%), where the percentages are of those energies' mean size.", "method": "Plane-wave PAW DFT in our DFT code. rev-vdW-DF2 made the structures and vibrations, from starts that learned potentials proposed, and r²SCAN+rVV10, optB88-vdW and RPBE are single points on those structures. optB88-vdW is close kin to rev-vdW-DF2, so their agreement shows little. RPBE has no dispersion, so it binds large fragments too weakly, to the slab and to each other. A star marks what is adsorbed. Energies are electronic, with no zero-point energy unless they say so. PET-MAD ran with D3 dispersion. The slab is Al48Ru36, with its lowest 48 atoms held, in a cell of 1.07 nm² by 25 Å, with a dipole correction. Its k-mesh is 2×2 shifted for structures and 3×3 for energies, which are extrapolated from a Gaussian smearing of 0.2 eV. Each energy had a search for lower electronic states. rev-vdW-DF2's also tested for a magnet, and the other methods have spin only where it found one. In a bond or a structure the slab's atoms are marked (s) and the layer's (l), and z is from the slab's highest atom under the layer alone. Atoms count as bonded within 1.22 times the sum of their covalent radii plus 0.1 Å, and hollows of different stacking aren't told apart. Wavenumbers are with the slab held still, so by the reduced mass the stretch of a bond to one of its atoms is too low, by up to about half where that atom is much the lighter. The layer is held still too, so the stretch of a heavy atom's bond to one of its light atoms can be several times too low. The layer's copies are spectators, and whatever the equation names is added to them. Every structure has that same count, which stay whole on the slab but are arranged anew, and its energy is taken against the layer alone, as its own search arranged it, which needn't be the lowest way. What is added can squeeze the spectators into the rest of a small cell, which can cost more than on a wide face at this coverage. Only a metal atom that is added, bare or in a complex, may bond to spectators, and not if one of its ligands is their like. Any other bond to one counts as another species, and so as another step. Whether such a layer would form, or last at a process's temperature, isn't tested here.", "the_layer_alone_in_rev-vdW-DF2": {"copies_by_their_bonds": {"C to 1 Al": 7}}, "known_errors": ["Against 9 binding energies of H, O and small molecules on Ru, Rh and Ir, derived from measurements, the mean absolute error was 0.33 eV (29% of the mean size) in rev-vdW-DF2, 0.49 (43%) in r²SCAN+rVV10, 0.33 (29%) in optB88-vdW and 0.29 (25%) in RPBE. In rev-vdW-DF2, all of them were too strong. RPBE's error is mostly that of NH₃ and two alkanes, which it binds too weakly or not at all. In rev-vdW-DF2, 7 differences between them of over 0.2 eV (0.61 on average) were 25% off, and 100% had the right sign. So rev-vdW-DF2 missed our pass mark (0.2 eV and 25%, with differences under 50% off and 85% right in sign). Trends between faces are barely tested. No measured case had a halogen, a precursor or a large ligand, or was on Mo or a compound.", "In all 26 whole reactions that were checked against tabulated enthalpies (of metal halides, carbonyls and RuO₄), all four methods put the way from the gaseous precursor to the film too far uphill, by a mean 1.6 to 1.9 eV a molecule (47% to 57% of the mean size). Their spread doesn't show this error, and how it's shared among the steps is unknown.", "That check is of clean faces. Among spectators only two values were checked, water's binding among O on Ru and CO's barrier to burning among O on Rh (with 0.44 of a layer, against the measured 0.5), and the mean absolute error was 0.18 eV (20% of the mean size) in rev-vdW-DF2, 0.33 (37%) in r²SCAN+rVV10, 0.18 (21%) in optB88-vdW and 0.27 (30%) in RPBE. These are too few for a pass.", "A lower arrangement may exist. A fragment that is no step's reactant has seldom had such a start.", "Of 161 random states and tops on covered faces, a search twice as long from another seed found one lower by over 0.1 eV for 29 (18%), by 1.12 eV at most, and only a higher one for 25. It found one for 1 of the 2 that had none.", "In 14 random cases with no spin in the narrower cells, VASP's r²SCAN+rVV10 gave the saddles' heights over their two ends within 0.008 eV of this program's on average (1.0% of their mean size), and 0.04 eV at worst."], "search": "The learned potential PET-MAD relaxed 68 starts, and then 32 changes to the lowest. Some were set aside, as it bonded to a spectator (53 starts); a spectator rose out of contact with the slab (1 start). Another learned potential relaxed the lowest again. DFT relaxed 3 of the proposed structures.", "reaction": "Al(solid) + 2 CH4(g) → Al(CH3)2* + H2(g)", "its_energy_eV": {"covered": {"rev-vdW-DF2": 1.48, "r²SCAN+rVV10": 1.39, "optB88-vdW": 1.35, "RPBE": 2.88, "range": "1.53 eV, 86% of their mean size (0.13 eV without RPBE)", "signs": "agree"}, "clean": {"rev-vdW-DF2": 0.85, "r²SCAN+rVV10": 0.88, "optB88-vdW": 0.69, "RPBE": 1.46}}, "rise_from_the_clean_face_eV": {"rev-vdW-DF2": 0.64, "r²SCAN+rVV10": 0.51, "optB88-vdW": 0.65, "RPBE": 1.42, "range": "0.91 eV, 113% of their mean size (0.14 eV without RPBE)", "signs": "agree"}, "in_rev-vdW-DF2": {"bonded": "Al to 4 Al and 1 Ru; C to 1 Al", "bonded_on_the_clean_face": "Al to 4 Al and 1 Ru; C to 1 Al", "bonds_to_the_slab_Å": {"Al1–Ru(s)": [2.5], "Al1–Al(s)": [2.57, 2.86, 2.86, 2.98], "C6–Al(s)": [2.24]}, "own_bonds_Å": {"Al1–C2": 1.96, "C2–H3": 1.1, "C2–H4": 1.1, "C2–H5": 1.1, "Al1–C6": 2.09, "C6–H7": 1.1, "C6–H8": 1.1, "C6–H9": 1.1}, "bader_charge_e": 0.43, "bader_charges_e": {"Al1": 1.95, "C2": -0.73, "H3": 0.02, "H4": 0.0, "H5": 0.02, "C6": -0.94, "H7": 0.03, "H8": 0.04, "H9": 0.04}, "work_function_eV": {"the_layer_alone": 5.05, "with_it": 4.68}, "wavenumbers_cm-1": "99 119 144 173 197 203 221 294 312 471 540 604 627 634 667 1180 1220 1373 1382 1391 1395 2912 2928 2964 2992 2995 3025", "to_the_nearest_spectators_Å": ["H4–H(l) 2.06", "H7–H(l) 2.13", "H4–H(l) 2.16"], "structure_Å": "Al1 0.00 0.00 1.29; C2 1.03 0.15 2.95; H3 1.04 -0.83 3.47; H4 2.07 0.47 2.83; H5 0.53 0.87 3.63; C6 -1.93 -0.24 2.05; H7 -3.00 -0.42 1.85; H8 -1.66 -1.04 2.76; H9 -1.92 0.72 2.60; Ru(s) 0.19 0.04 -1.20; Al(s) 0.67 -2.21 -0.40; Al(s) -0.19 2.31 -0.39; Al(s) 2.43 0.50 -0.37; Al(s) -2.08 -0.41 -0.17; H(l) 3.84 -0.41 2.26; H(l) -3.44 -2.37 2.58; H(l) 3.43 2.09 2.39"}, "doubts": ["Some of these results are doubtful; see the notes after them."], "notes_on_the_results": {"doubts": ["In rev-vdW-DF2 1 of 3 starts of Al(CH3)2* didn't stay as they were. The lowest of those bonded to a spectator, or changed or pushed off one, 0.85 eV below the given state, which may be short-lived."]}, "run_times": ["a search for a fragment's layers with the learned potential PET-MAD (140 atoms): 3,608 s on 16 vCPUs (AMD EPYC).", "anneals by molecular dynamics, and relaxations with a learned potential, and not DFT (112 atoms): 121 s on one shared H100.", "relaxations with a learned potential, and not DFT, 2 runs (112 to 121 atoms): 1 s each on one shared H100.", "rev-vdW-DF2 relaxation of a slab in our DFT code, 8 runs (112 to 121 atoms): 65 to 285 s each on 16 vCPUs (AMD EPYC, Intel Xeon).", "rev-vdW-DF2 single point on a slab in our DFT code, with a search for lower electronic states, 3 runs (112 to 121 atoms): 34 to 508 s each on 16 vCPUs (AMD EPYC, Intel Xeon).", "a search for a fragment's poses with the learned potential PET-MAD (93 atoms): 496 s on 16 vCPUs (AMD EPYC).", "a search for a fragment's poses among spectators with the learned potential PET-MAD (121 atoms): 670 s on 16 vCPUs (AMD EPYC).", "r²SCAN+rVV10 single point on a slab in our DFT code, with a search for lower electronic states, 2 runs (112 to 121 atoms): 257 to 353 s each on 16 vCPUs (Intel Xeon).", "optB88-vdW single point on a slab in our DFT code, with a search for lower electronic states, 2 runs (112 to 121 atoms): 46 to 53 s each on 16 vCPUs (AMD EPYC).", "RPBE single point on a slab in our DFT code, with a search for lower electronic states, 2 runs (112 to 121 atoms): 31 to 37 s each on 16 vCPUs (AMD EPYC).", "rev-vdW-DF2 force constants of an adsorbate by finite differences in our DFT code, 2 runs (121 atoms): 384 to 597 s each on 16 vCPUs (AMD EPYC, Intel Xeon)."]}